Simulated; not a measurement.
{"formula": "Sc3ZrCu2", "space_group": "P4/mmm", "property": "magnetic moments under pressure", "method": {"name": "r²SCAN, from cells of slightly less and more volume with the shape and atoms relaxed, at 0 K", "program": "dft", "known_error": "In our tests of r²SCAN on three strongly magnetic metals, the net moment's fall with pressure was within 12% of the measured one in two of them, but three times too small in YFe₂, and in 29 crystals whose d ln m/d ln V was 1 or more, another meta-GGA found no magnetic order in half, and typically differed by a factor of two in the rest."}, "caution": "The crystal's structure or ground state is in some doubt; see the notes after the results.", "values": {"log_moment_slope_with_log_volume": null, "hydrostatic_bulk_modulus_GPa": 81.5}, "structure": {"cell": {"a": 3.226, "c": 11.093}, "sites": [["Sc", "1a", 0, 0, 0], ["Sc", "2g", 0, 0, 0.2938], ["Zr", "1d", 0.5, 0.5, 0.5], ["Cu", "2h", 0.5, 0.5, 0.1465]], "relaxed_in": "r²SCAN", "starting_structure": "a calculated one from the Alexandria database"}, "ground_state": {"method": "r²SCAN", "program": "dft", "energy_above_hull_meV_per_atom": 31, "magnetic_order": "antiferromagnetic", "kind_of_order_is_decided_in_this_method": false}, "notes_on_the_results": {"notes": ["With 2% less and more volume (steps of 0.02 in ln V), and the shape and atoms relaxed, in the same magnetic order, the pressure changes by +1.66 and −1.60 GPa, which is a bulk modulus of 81.5 GPa. Each 1% of volume changes a by 0.32% and c by 0.37%.", "The moments are lost when squeezed, so no slope is given. From the squeezed cell to the stretched one, the integral of the spin density's size is 0.024, 0.090 and 0.108 μB per atom.", "The remaining notes are on the crystal's structure and ground state.", "The magnetic order is undecided, since the lowest states are too close to rank with confidence. DFT often gives a metal weak moments that the real one lacks, so this one's may not be real."]}, "run_times": {"this_property": ["r²SCAN relaxation in a fixed cell, 9 runs (12 atoms, 512 k-points, spin-polarised): from 28 s to 90 s (both of those: 3 steps) on 16 vCPUs (AMD EPYC), summing to 8.5 min."]}}